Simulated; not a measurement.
{"material": "amorphous SiO₂/largely crystalline HfO₂ with an oxide layer of 50% Nb and 50% Tb", "family": "dipole layers between amorphous silica and largely crystalline hafnia", "design": {"dopant": "Nb", "codopant": "Tb", "share": 50}, "added_cations_1e14_per_cm2": {"Nb": 3.63, "Tb": 3.63}, "method": "Learned potentials made this structure. NEP89 quenched the two films, and PET-MAD relaxed them, and then, with every mass set to 25 u, melted the middle of the stack at 5000 K, held it at 3200 K for 4.5 ps, cooled it to 1400 K in 9 ps and then to 100 K, and relaxed it. r²SCAN in our DFT code at 500 eV (PAW, Γ point, dipole correction) then relaxed it for up to 12 steps, towards 0.12 eV/Å. Atoms tagged 0 stayed where the potentials put them, and those tagged 2 moved as one body. The undoped stacks' and crystalline oxides' values were calculated beforehand in our DFT code, with the same PAW files. A threshold shift is the vacuum step of a blank, which is the same stack with a layer of HfO₂, less this stack's. The learned potential is poor for open 4f shells, so it melted Y in place of Tb, and only the DFT relaxation tells the two apart. There Tb is trivalent, with its 4f electrons held in the core, so their levels are left out of the gap.", "check_against_measurements": "This method missed its check: for six elements, differences between mean shifts were 0.32 V off, where 0.25 was allowed and predicting no change gives 0.44. That supports a large change's direction, and not its size. The other quantities are unchecked. No measured shift was compared for Nb. No measured shift was compared for Tb.", "limits": "There is no silicon channel, gate metal or fixed charge, and the layer was put at the interface by hand. The potentials have no explicit long-range electrostatics. PET-MAD's energies favour large dipoles more than r²SCAN's do, so it probably exaggerates differences between layers. The slab's free faces can set its gap. The melt's height is fixed by an assumed volume for each oxide, which the added thickness mostly repeats.", "note": "This is one small glass. Its step scatters from glass to glass by 0.6 to 1.2 V, depending on the layer, so only the mean of many is a prediction. A state's shares are as our DFT code divides it among the atoms, and another division would give other shares.", "caution": "Some of these results are doubtful; see the notes after them.", "zero_of_the_shifts": "The blank only adds HfO₂ to HfO₂, which should shift nothing, yet its vacuum step lies 0.26 ± 0.05 V from that of the stack with no layer, for an unknown cause. So the zero of these shifts is unsure by about that much, and those from the blank were mostly more negative than the measured ones. This layer's mean shift is negative from the blank and positive from the stack with no layer, so the calculation doesn't show which way it moves a threshold.", "threshold_shift_of_all_cells_V": {"mean": -0.138, "standard_error": 0.072, "cells": 128, "mean_from_the_stack_with_no_layer": 0.127}, "r2SCAN": {"vacuum_step_hafnia_less_silica_eV": -0.733, "slab_gap_eV": 3.245, "highest_filled_state_shares": {"O": 0.96, "Si": 0.0, "Hf": 0.04, "Tb": 0.0, "Nb": 0.0}, "lowest_empty_state_shares": {"O": 0.32, "Si": 0.0, "Hf": 0.04, "Tb": 0.01, "Nb": 0.63}, "threshold_shift_V": -0.944, "largest_force_left_eV_per_angstrom": 0.091, "dopants": {"Nb": {"effective_coordination_number": 4.44, "oxygen_bond_angstrom": 1.906, "share_of_its_oxygens_on_Si": 0.11, "share_of_its_oxygens_on_Hf": 0.72}, "Tb": {"effective_coordination_number": 5.1, "oxygen_bond_angstrom": 2.258, "share_of_its_oxygens_on_Si": 0.25, "share_of_its_oxygens_on_Hf": 0.56}}, "Si_O_Si_bridges": 44, "oxygens_on_one_Si": 8, "O_O_bonds": 0}, "structure_from_the_learned_potentials": {"cell_angstrom": [10.5, 10.5, 29.0], "elements": "O O O O Si O O Si Si Si O O Si O O O O Si Si O O O O O Si Si O Si O O O O O Si Si Si O Si Si Si Si O O O O O O Si O O O O O O O O O O Si Si Si O O Si O O Si O O O Si O O O Hf O O Hf O O O Hf O O Hf O Hf Hf O O O O Hf Hf Hf O O O Hf Hf O O O O O O O Hf Hf Hf Hf O O Hf Hf O O O O Hf O O Hf Hf O Hf O Hf O O O Hf O O O O O O Hf O O O O O O O O O O Tb O Tb Tb O O O O Nb Tb O O O Nb Nb Nb O O O", "tags": "010010111110011101101110100110101000000001110010011010100001000001101110212112121222212221121112211222222211111112221111121121121212121222221211111111111111111111111111", "positions_angstrom": [[6.782, 2.084, 7.26], [9.368, 8.314, 10.53], [2.41, 1.189, 8.057], [6.141, 0.869, 5.02], [1.404, 6.37, 11.788], [6.708, 7.78, 6.289], [5.033, 7.515, 11.918], [10.346, 2.076, 10.641], [10.06, 5.053, 9.535], [6.317, 8.462, 11.607], [2.869, 3.247, 12.491], [4.824, 8.987, 5.141], [7.979, 6.825, 6.707], [5.154, 2.172, 11.806], [4.864, 6.044, 9.654], [0.628, 5.774, 10.5], [10.348, 5.186, 7.942], [2.341, 0.505, 9.519], [8.344, 7.388, 9.642], [9.706, 1.882, 7.663], [1.299, 1.386, 10.405], [9.325, 6.784, 12.712], [8.638, 5.793, 9.88], [5.014, 4.557, 7.457], [5.194, 0.817, 10.836], [10.426, 5.354, 6.327], [1.465, 5.712, 5.875], [2.556, 2.59, 13.98], [2.044, 9.442, 9.155], [2.702, 5.34, 8.152], [10.106, 3.486, 9.911], [10.083, 3.88, 5.77], [10.004, 2.294, 12.194], [9.359, 0.531, 8.497], [7.016, 2.098, 5.647], [4.957, 0.007, 5.748], [5.346, 5.989, 5.199], [6.513, 0.741, 8.117], [1.21, 9.049, 7.78], [5.143, 7.518, 5.808], [9.977, 2.309, 6.116], [6.901, 7.908, 10.179], [5.96, 8.692, 15.68], [1.179, 5.651, 13.213], [9.336, 6.486, 5.831], [7.905, 10.429, 8.136], [3.681, 0.543, 10.394], [2.366, 6.455, 7.026], [0.948, 1.643, 5.781], [5.813, 10.005, 11.487], [6.074, 1.237, 9.568], [7.331, 5.355, 6.896], [9.723, 9.414, 13.144], [8.602, 1.874, 5.307], [3.868, 3.668, 9.889], [1.222, 7.476, 7.571], [6.362, 3.542, 5.247], [3.753, 7.246, 6.672], [2.174, 0.802, 6.461], [4.496, 6.187, 11.237], [5.979, 4.816, 6.177], [10.334, 9.829, 8.056], [5.356, 10.391, 7.346], [4.13, 4.898, 8.774], [1.809, 9.721, 6.433], [2.92, 6.232, 11.344], [4.149, 3.462, 11.497], [3.577, 0.885, 5.641], [9.33, 0.961, 10.046], [4.971, 4.794, 11.99], [9.867, 8.19, 12.077], [8.545, 7.534, 8.026], [7.704, 5.54, 22.153], [5.474, 2.179, 18.739], [2.453, 6.659, 22.45], [1.144, 4.307, 19.265], [6.324, 5.786, 17.55], [9.455, 1.408, 22.451], [9.418, 2.048, 20.368], [7.702, 8.066, 21.961], [3.203, 7.967, 17.8], [4.203, 4.076, 23.55], [4.194, 2.819, 21.967], [5.953, 8.032, 23.913], [2.452, 1.41, 22.451], [8.421, 6.907, 15.427], [5.955, 6.658, 22.445], [4.202, 9.325, 23.548], [2.456, 5.225, 23.98], [8.556, 2.127, 17.652], [1.231, 1.661, 14.012], [0.7, 8.066, 21.964], [7.612, 5.949, 19.193], [4.3, 0.734, 19.534], [5.757, 3.699, 17.38], [5.956, 5.224, 23.973], [0.701, 2.816, 21.969], [9.386, 6.368, 20.373], [1.797, 9.733, 18.3], [5.954, 1.408, 22.45], [9.454, 2.78, 23.921], [2.45, 8.032, 23.919], [5.953, 10.472, 23.976], [2.454, 10.474, 23.977], [4.202, 0.293, 22.158], [7.702, 2.816, 21.966], [7.198, 3.986, 19.085], [5.868, 2.453, 14.36], [7.557, 2.058, 19.569], [0.59, 6.204, 19.346], [4.037, 7.837, 19.81], [2.772, 9.086, 15.263], [3.452, 0.325, 17.72], [0.703, 9.321, 23.548], [7.704, 9.32, 23.546], [9.454, 10.471, 23.978], [5.796, 1.946, 16.269], [5.361, 9.336, 19.215], [5.991, 6.957, 20.252], [7.165, 9.188, 20.013], [9.39, 0.957, 15.147], [7.704, 0.291, 22.159], [10.069, 6.055, 14.343], [9.347, 7.654, 17.09], [9.452, 8.029, 23.916], [0.788, 2.405, 19.744], [2.419, 6.695, 20.228], [7.705, 4.074, 23.546], [6.184, 0.758, 20.483], [9.452, 5.223, 23.975], [2.552, 1.615, 20.25], [0.704, 4.073, 23.553], [2.917, 9.504, 19.967], [5.952, 2.784, 23.918], [3.783, 3.986, 17.669], [0.704, 0.29, 22.158], [0.705, 5.538, 22.16], [2.452, 2.783, 23.923], [9.455, 6.657, 22.446], [4.195, 8.068, 21.964], [0.301, 0.437, 18.951], [4.202, 5.542, 22.158], [1.07, 2.486, 17.585], [8.66, 9.536, 16.641], [9.939, 4.102, 14.832], [1.008, 7.961, 11.987], [9.347, 5.867, 17.972], [3.79, 6.435, 15.393], [0.518, 8.05, 18.278], [4.684, 10.413, 15.805], [3.862, 1.717, 14.361], [0.864, 10.033, 14.505], [7.713, 9.549, 14.522], [8.204, 0.064, 19.014], [7.776, 2.779, 13.707], [6.229, 0.503, 14.226], [1.528, 5.795, 17.134], [9.498, 0.547, 17.442], [6.12, 6.535, 15.528], [7.93, 7.962, 18.634], [0.515, 7.541, 15.445], [2.342, 3.682, 15.205], [2.503, 7.385, 16.133], [9.546, 2.475, 14.021], [2.057, 3.962, 17.064], [5.866, 4.279, 15.347], [7.244, 8.312, 12.867], [0.704, 10.304, 16.614]]}, "structure_after_r2SCAN": {"cell_angstrom": [10.5, 10.5, 29.0], "elements": "O O O O Si O O Si Si Si O O Si O O O O Si Si O O O O O Si Si O Si O O O O O Si Si Si O Si Si Si Si O O O O O O Si O O O O O O O O O O Si Si Si O O Si O O Si O O O Si O O O Hf O O Hf O O O Hf O O Hf O Hf Hf O O O O Hf Hf Hf O O O Hf Hf O O O O O O O Hf Hf Hf Hf O O Hf Hf O O O O Hf O O Hf Hf O Hf O Hf O O O Hf O O O O O O Hf O O O O O O O O O O Tb O Tb Tb O O O O Nb Tb O O O Nb Nb Nb O O O", "tags": "010010111110011101101110100110101000000001110010011010100001000001101110212112121222212221121112211222222211111112221111121121121212121222221211111111111111111111111111", "positions_angstrom": [[6.782, 2.084, 7.26], [9.455, 8.31, 10.475], [2.41, 1.189, 8.057], [6.141, 0.869, 5.02], [1.526, 6.374, 11.685], [6.708, 7.78, 6.289], [5.172, 7.467, 11.931], [10.393, 2.072, 10.612], [10.094, 5.05, 9.532], [6.41, 8.464, 11.593], [2.962, 3.235, 12.432], [4.824, 8.987, 5.141], [7.979, 6.825, 6.707], [5.234, 2.167, 11.764], [4.948, 6.033, 9.601], [0.716, 5.772, 10.426], [10.348, 5.186, 7.942], [2.374, 0.485, 9.508], [8.395, 7.388, 9.636], [9.706, 1.882, 7.663], [1.327, 1.357, 10.377], [9.493, 6.751, 12.643], [8.683, 5.796, 9.899], [5.014, 4.557, 7.457], [5.224, 0.794, 10.834], [10.426, 5.354, 6.327], [1.465, 5.712, 5.875], [2.733, 2.572, 13.925], [2.071, 9.427, 9.138], [2.702, 5.34, 8.152], [10.14, 3.484, 9.894], [10.083, 3.88, 5.77], [10.172, 2.304, 12.171], [9.359, 0.531, 8.497], [7.016, 2.098, 5.647], [4.957, 0.007, 5.748], [5.346, 5.989, 5.199], [6.513, 0.741, 8.117], [1.21, 9.049, 7.78], [5.143, 7.518, 5.808], [9.977, 2.309, 6.116], [6.96, 7.935, 10.146], [6.246, 8.653, 15.613], [1.367, 5.632, 13.102], [9.336, 6.486, 5.831], [7.905, 10.429, 8.136], [3.705, 0.526, 10.399], [2.366, 6.455, 7.026], [0.948, 1.643, 5.781], [5.825, 9.976, 11.48], [6.088, 1.224, 9.566], [7.331, 5.355, 6.896], [9.89, 9.409, 13.06], [8.602, 1.874, 5.307], [3.902, 3.658, 9.86], [1.222, 7.476, 7.571], [6.362, 3.542, 5.247], [3.753, 7.246, 6.672], [2.174, 0.802, 6.461], [4.61, 6.186, 11.188], [5.979, 4.816, 6.177], [10.334, 9.829, 8.056], [5.356, 10.391, 7.346], [4.13, 4.898, 8.774], [1.809, 9.721, 6.433], [3.034, 6.276, 11.212], [4.232, 3.455, 11.454], [3.577, 0.885, 5.641], [9.342, 0.971, 10.044], [5.056, 4.784, 11.928], [9.981, 8.174, 12.012], [8.545, 7.534, 8.026], [8.118, 5.394, 21.953], [5.843, 2.114, 18.633], [2.866, 6.513, 22.25], [1.542, 4.205, 19.059], [6.658, 5.721, 17.427], [9.868, 1.262, 22.251], [9.817, 1.961, 20.18], [8.116, 7.92, 21.761], [3.588, 7.904, 17.589], [4.616, 3.929, 23.35], [4.608, 2.673, 21.767], [6.367, 7.886, 23.713], [2.866, 1.264, 22.251], [8.703, 6.93, 15.319], [6.368, 6.512, 22.245], [4.616, 9.178, 23.348], [2.869, 5.079, 23.78], [8.922, 2.075, 17.497], [1.431, 1.619, 13.942], [1.113, 7.92, 21.764], [8.015, 5.85, 19.024], [4.695, 0.625, 19.381], [6.087, 3.623, 17.271], [6.37, 5.078, 23.773], [1.115, 2.67, 21.768], [9.798, 6.224, 20.181], [2.161, 9.658, 18.178], [6.368, 1.262, 22.25], [9.867, 2.634, 23.721], [2.864, 7.886, 23.719], [6.367, 10.326, 23.776], [2.868, 10.328, 23.777], [4.616, 0.147, 21.957], [8.116, 2.67, 21.765], [7.588, 3.901, 18.916], [6.086, 2.411, 14.27], [7.948, 1.984, 19.426], [1.01, 6.12, 19.163], [4.446, 7.72, 19.594], [3.067, 8.99, 15.039], [3.805, 0.264, 17.594], [1.116, 9.175, 23.348], [8.117, 9.174, 23.346], [9.868, 10.325, 23.778], [6.091, 1.874, 16.156], [5.757, 9.235, 19.026], [6.395, 6.849, 20.073], [7.551, 9.105, 19.845], [9.652, 0.912, 15.089], [8.118, 0.145, 21.959], [10.285, 6.009, 14.258], [9.73, 7.616, 16.965], [9.866, 7.883, 23.716], [1.181, 2.294, 19.572], [2.845, 6.562, 20.027], [8.118, 3.928, 23.346], [6.594, 0.633, 20.296], [9.866, 5.077, 23.775], [2.936, 1.485, 20.066], [1.118, 3.926, 23.352], [3.318, 9.37, 19.802], [6.366, 2.637, 23.718], [4.104, 3.885, 17.519], [1.118, 0.143, 21.958], [1.119, 5.392, 21.959], [2.866, 2.637, 23.723], [9.869, 6.511, 22.246], [4.608, 7.922, 21.763], [0.679, 0.336, 18.826], [4.616, 5.396, 21.958], [1.368, 2.369, 17.421], [9.024, 9.485, 16.527], [10.129, 4.076, 14.799], [1.128, 7.959, 11.899], [9.727, 5.795, 17.766], [4.104, 6.36, 15.173], [0.903, 7.976, 18.162], [4.908, 10.331, 15.652], [4.061, 1.729, 14.291], [1.149, 9.953, 14.343], [7.967, 9.541, 14.47], [8.594, -0.01, 18.857], [7.995, 2.72, 13.62], [6.436, 0.46, 14.08], [1.901, 5.756, 17.038], [9.864, 0.502, 17.305], [6.439, 6.481, 15.404], [8.336, 7.88, 18.498], [0.818, 7.447, 15.326], [2.525, 3.689, 15.108], [2.837, 7.3, 15.951], [9.752, 2.445, 13.999], [2.356, 3.896, 16.991], [6.149, 4.219, 15.244], [7.43, 8.321, 12.777], [1.068, 10.199, 16.47]]}, "notes_on_the_results": {"known_limit": "Where our DFT code holds a lanthanide's 4f shell in the core, it uses pslibrary's PAW files with an added f projector. That projector was set by agreement with VASP, so a repeat in VASP isn't wholly independent. "}, "run_times": ["melt and quench of 2 cells with the learned potential PET-MAD, 64 runs (168 atoms): 2,110 to 5,756 s each on 4 vCPUs (AMD EPYC, Intel Xeon).", "r²SCAN relaxation in our DFT code, 128 runs (168 atoms): 141 to 1,227 s each on 16 vCPUs (AMD EPYC, Intel Xeon).", "HSE06 single point in our DFT code, 4 runs (168 atoms): 643 to 1,823 s each on 16 vCPUs (AMD EPYC, Intel Xeon)."]}